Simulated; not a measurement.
{"formula": "La3Zn3Ge", "space_group": "Imm2", "property": "orbital make-up of the electronic states", "method": {"name": "r²SCAN, with Löwdin's projections of the states", "program": "our DFT code", "known_error": "In our tests on 61 crystals, our DFT code and VASP agreed within 0.05 eV on a centre and 1 point on a share nine times in ten, but another choice of orbitals often changes a share by 10 to 60% of itself, and typically moves a centre by 0.1 eV, or by 0.3 for an early metal's d and 0.7 for a metal's p."}, "notes": ["Our DFT code projects the states on free atoms' orbitals, made orthogonal by Löwdin's method, and our own script averages over energy, so counts and shares are approximate.", "A shell's centre is the mean energy of the middle 80% of its filled states, over all its element's atoms, and its marks are the means around their 10% and 90% points. Its count includes its share of the bonds, so a formally empty shell has one too.", "In our tests against measurement (in arXiv:1505.05245 and arXiv:2007.11150), r²SCAN put the d states of Zn and Cd 1.6 to 3.2 eV too high.", "Energies are from the Fermi level, and states are counted down to −12 eV, or −17 for La 5d, Zn 3d, Ge 4s and Ge 4p. A shell may have gaps between its marks, so its centre is a mean and needn't be a level. Weight in a distant band can pull a mark far out, and the centre too.", "Densities of states are of both spins, and are converged to about 5%, except beside narrow peaks and in dips. Those at the Fermi level are averaged over about 0.1 eV, so beside a steep edge they take in its tail.", "The rest of the states lies in shells that aren't named, such as most elements' outer s, or in no orbital, as between the atoms. Most metals' empty p shells aren't projected on, so their neighbours' counts and shares take in part of that weight.", "The d shell of La is wide enough to take in part of the neighbours' states, so its weight in the filled states and at the Fermi level can be too high.", "The f shell of La is empty in the free atom, so its count is mixed in from other states, and its weight in the filled states and at the Fermi level depends much on the projection.", "The remaining notes are on the crystal's structure and ground state.", "r²SCAN can give a metal moments that are too large, or that the real one lacks, and can choose the wrong order."], "caution": "The crystal's structure or ground state is in some doubt; see the notes after the results.", "structure": {"cell": {"a": 4.298, "b": 4.26, "c": 19.903}, "sites": [["La", "2a", 0, 0, 0], ["La", "2a", 0, 0, 0.3734], ["La", "2b", 0, 0.5, 0.1776], ["Zn", "2a", 0, 0, 0.5481], ["Zn", "2a", 0, 0, 0.8181], ["Zn", "2b", 0, 0.5, 0.7488], ["Ge", "2b", 0, 0.5, 0.6215]], "relaxed_in": "r²SCAN", "starting_structure": "a calculated one from the Alexandria database"}, "values": {"filled_shells": {"La 5d": {"electrons_per_atom": 2.4, "centre_eV": -1.48, "lower_mark_eV": -5.3, "upper_mark_eV": -0.2}, "La 4f": {"electrons_per_atom": 0.1, "centre_eV": -1.15, "lower_mark_eV": -4.4, "upper_mark_eV": -0.2}, "Zn 3d": {"electrons_per_atom": 9.9, "centre_eV": -7.27, "lower_mark_eV": -7.6, "upper_mark_eV": -6.9}, "Ge 4s": {"electrons_per_atom": 1.5, "centre_eV": -8.4, "lower_mark_eV": -9.3, "upper_mark_eV": -4.1}, "Ge 4p": {"electrons_per_atom": 3.4, "centre_eV": -2.18, "lower_mark_eV": -5.0, "upper_mark_eV": -0.7}}, "states_at_the_fermi_level_per_eV_per_atom": 0.78, "mean_states_per_eV_per_atom_in_ranges_from_the_fermi_level": {"−1.5 to 0 eV": 0.75, "−0.3 to 0 eV": 0.8, "0 to 0.3 eV": 0.98, "0 to 1.5 eV": 0.73}, "shares_at_the_fermi_level_percent": {"La 5d": 67, "La 4f": 5, "Ge 4p": 4, "Zn 3d": 1, "the rest": 23}, "states_at_the_fermi_level_per_eV_per_atom_of_its_element": {"La 5d": 1.23, "La 4f": 0.096, "Zn 3d": 0.013, "Ge 4s": 0.019, "Ge 4p": 0.21}}, "ground_state": {"method": "r²SCAN", "program": "our DFT code", "energy_above_hull_meV_per_atom": 91, "magnetic_order": "antiferromagnetic", "kind_of_order_is_decided_in_this_method": false}, "notes_on_the_results": {"notes": ["Within 1.5 eV of the Fermi level the density of states, per eV and atom and averaged over about 0.1 eV, is highest (0.97) at +0.15 eV. It stays above half of that from −1.83 to +1.18 eV, which reaches beyond those 1.5 eV. Within 1.5 eV of the Fermi level it is lowest (0.41) at +1.25 eV.", "The remaining notes are on the crystal's structure and ground state.", "The magnetic order is undecided, since the lowest states are too close to rank with confidence."]}, "run_times": {"this_property": ["Our DFT code, r²SCAN single point with density of states (14 atoms, 192 k-points, 960-point k-mesh for the density of states, spin-polarised): 16 min on 16 vCPUs (Intel Xeon)."]}}